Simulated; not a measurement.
{"formula": "GaO", "space_group": "Immm", "property": "band gap under pressure", "method": {"name": "r²SCAN, from cells of slightly less and more volume with the shape and atoms relaxed, at 0 K", "program": "dft", "known_error": "In our tests of r²SCAN on nine mostly stiff crystals without moments, the gap's dE/d ln V was on average 1.0 eV from the measured one and its dE/dP 7 meV per GPa, though a soft crystal's error per GPa can be many times that."}, "notes": ["The remaining notes are on the crystal's structure and ground state.", "The crystal lies 73 meV per atom above another structure of this formula, one from our own calculations in space group Pbca.", "The gap in r²SCAN is typically 20 to 30% too narrow, by our tests."], "structure": {"cell": {"a": 3.29, "b": 3.954, "c": 8.229}, "sites": [["Ga", "4i", 0, 0, 0.1472], ["O", "4j", 0.5, 0, 0.2734]], "relaxed_in": "r²SCAN", "starting_structure": "a calculated one from the Alexandria database"}, "values": {"gap_slope_with_pressure_meV_per_GPa": 76.1, "gap_slope_with_log_volume_eV": -8.19, "least_direct_gap_slope_with_log_volume_eV": -8.56, "hydrostatic_bulk_modulus_GPa": 108}, "ground_state": {"method": "r²SCAN", "program": "dft", "energy_above_hull_meV_per_atom": 73, "band_gap_eV": 2.41, "magnetic_order": "none"}, "notes_on_the_results": {"notes": ["With 2% less and more volume (steps of 0.02 in ln V), and the shape and atoms relaxed, the pressure changes by +2.22 and −2.09 GPa, which is a bulk modulus of 108 GPa. Each 1% of volume changes a by 0.62%, b by 0.01% and c by 0.37%.", "The r²SCAN gap changes by +161 meV when squeezed and by −166 meV when stretched, so dE/d ln V is −8.19 eV and dE/dP is 76.1 meV per GPa.", "The least direct gap changes by +170 meV when squeezed and by −173 meV when stretched, so its dE/d ln V is −8.56 eV and its dE/dP is 79.4 meV per GPa."]}, "run_times": {"this_property": ["r²SCAN relaxation in a fixed cell, 8 runs (4 atoms, 768 k-points): from 8 s (1 step) to 12 s (4 steps) on 4 vCPUs (AMD EPYC), summing to 83 s.", "r²SCAN single point with band energies, 3 runs (4 atoms, 160 k-points): from 6 s (bands at 93 k-points) to 7 s (bands at 81 k-points) on 4 vCPUs (AMD EPYC), summing to 20 s.", "Together these used 6.9 vCPU-minutes."]}}